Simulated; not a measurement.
{"series": "I on Sb's site in different crystals", "what_changes": "the host, in order of its band gap", "about": "These values are gathered from the members' own records, and the series may have further members that aren't given here. A pair of members is compared in the methods that have both. The methods disagree on it if two put it in opposite orders, each by more than any stated margin, and it's otherwise too close to tell if one is within that margin. Signs are counted likewise. A percentage is null where the mean size is within the margin. Agreement between methods doesn't show that they're right.", "quantities": [{"quantity": "the donor level, at which it stops being positive, in eV below the conduction-band bottom", "methods_and_checks": ["Each member is one guest atom in a supercell at one k-point, corrected for the cell's size, and usually by a larger cell in r²SCAN, which in narrow gaps has four. With VASP its structures were searched for in PBEsol and relaxed in r²SCAN, with rVV10 where that is named. The hybrids HSE06 and DD-RSH-CAM, in our DFT code, start mainly from those and from each other's, and r²SCAN's levels are set against HSE06's band edges, so the three aren't independent. Spin–orbit coupling is left out. Where an element has several sites, members may be on different ones. A value that isn't settled is left out, and the members' own records have further doubts. On 104 measured levels r²SCAN was 14% of the gap off on average, which passed our mark. It missed on 3d metals on a site and in Ge. On 105 measured levels HSE06 was 13% of the gap off on average, which passed our mark. It missed on 3d metals on a site, on interstitials and in Ge. On 98 measured levels DD-RSH-CAM was 16% of the gap off on average, which passed our mark. It missed on 3d metals on a site, on interstitials, in Ge, on single acceptors, on interstitial hydrogen and on 3d metals. The tests of the method as it's run here weren't blind: the calculation, and our rules for which values count, were refined after results on those cases had been seen, though nothing was fitted to them. In earlier blind tests against measurement, all three passed our mark on hydrogen and missed it on single donors, and r²SCAN passed it on 3d metals and missed it on single acceptors. A level in the gap is never negative, so the tally of signs says nothing here."], "members": [{"member": "InSb (F-43m)", "note": "A hydrogen-like model gives it in each method.", "r²SCAN+rVV10": 0.0, "HSE06": 0.0, "DD-RSH-CAM": 0.0}, {"member": "GaAlSb2 (P-4m2)", "note": "It is (+2/0) in each method.", "r²SCAN+rVV10": 0.21, "HSE06": 0.19, "DD-RSH-CAM": 0.27}, {"member": "Al2SbAs (P-4m2)", "note": "It is (+2/0) in HSE06 and DD-RSH-CAM.", "r²SCAN+rVV10": 0.14, "HSE06": 0.2, "DD-RSH-CAM": 0.26}, {"member": "Al4Sb3As (P-43m)", "note": "It is (+2/0) in DD-RSH-CAM.", "r²SCAN+rVV10": 0.19, "HSE06": 0.24, "DD-RSH-CAM": 0.29}, {"member": "Al8SbAs7 (F-43m)", "note": "It is (+2/0) in r²SCAN and HSE06. A spread carrier makes it less sure in DD-RSH-CAM.", "r²SCAN": 0.29, "HSE06": 0.3, "DD-RSH-CAM": 0.35}, {"member": "AlSb (F-43m)", "note": "It is (+2/0) in each method.", "r²SCAN+rVV10": 0.55, "HSE06": 0.56, "DD-RSH-CAM": 0.61}], "agreement": {"margin": 0.05, "all methods": {"on_each_member's_sign": {"agree": 5, "disagree": 0, "too_close_to_tell": 1}, "on_each_pair's_order": {"agree": 12, "disagree": 0, "too_close_to_tell": 3}}, "DD-RSH-CAM against HSE06": {"on_each_member's_sign": {"agree": 5, "disagree": 0, "too_close_to_tell": 1}, "on_each_pair's_order": {"agree": 12, "disagree": 0, "too_close_to_tell": 3}, "mean_difference": 0.0483, "mean_absolute_difference_as_percent_of_the_mean_size": 19.5, "mean_absolute_difference_in_changes_between_members_as_percent_of_their_mean_size": 13.6}, "r²SCAN+rVV10 against HSE06": {"on_each_member's_sign": {"agree": 4, "disagree": 0, "too_close_to_tell": 1}, "on_each_pair's_order": {"agree": 7, "disagree": 0, "too_close_to_tell": 3}, "mean_difference": -0.02, "mean_absolute_difference_as_percent_of_the_mean_size": 11.8, "mean_absolute_difference_in_changes_between_members_as_percent_of_their_mean_size": 17.9}}}, {"quantity": "the acceptor level, at which it turns negative, in eV above the valence-band top", "methods_and_checks": ["Each member is one guest atom in a supercell at one k-point, corrected for the cell's size, and usually by a larger cell in r²SCAN, which in narrow gaps has four. With VASP its structures were searched for in PBEsol and relaxed in r²SCAN, with rVV10 where that is named. The hybrids HSE06 and DD-RSH-CAM, in our DFT code, start mainly from those and from each other's, and r²SCAN's levels are set against HSE06's band edges, so the three aren't independent. Spin–orbit coupling is left out. Where an element has several sites, members may be on different ones. A value that isn't settled is left out, and the members' own records have further doubts. On 104 measured levels r²SCAN was 14% of the gap off on average, which passed our mark. It missed on 3d metals on a site and in Ge. On 105 measured levels HSE06 was 13% of the gap off on average, which passed our mark. It missed on 3d metals on a site, on interstitials and in Ge. On 98 measured levels DD-RSH-CAM was 16% of the gap off on average, which passed our mark. It missed on 3d metals on a site, on interstitials, in Ge, on single acceptors, on interstitial hydrogen and on 3d metals. The tests of the method as it's run here weren't blind: the calculation, and our rules for which values count, were refined after results on those cases had been seen, though nothing was fitted to them. In earlier blind tests against measurement, all three passed our mark on hydrogen and missed it on single donors, and r²SCAN passed it on 3d metals and missed it on single acceptors. A level in the gap is never negative, so the tally of signs says nothing here."], "members": [{"member": "InSb (F-43m)", "note": "None was found in each method."}, {"member": "GaSb (F-43m)", "note": "It is (0/−2) in DD-RSH-CAM. It isn't settled in r²SCAN+rVV10 and HSE06. At a charge of +1 the larger supercell gave no usable energy for its lowest state.", "DD-RSH-CAM": 0.99}, {"member": "GaAlSb2 (P-4m2)", "note": "None was found in HSE06 and DD-RSH-CAM. None is counted, though there may be one, in r²SCAN+rVV10."}, {"member": "Al2SbAs (P-4m2)", "note": "None is counted, though there may be one, in each method."}, {"member": "Al4Sb3As (P-43m)", "note": "None is counted, though there may be one, in each method."}, {"member": "Al8SbAs7 (F-43m)", "note": "None is counted, though there may be one, in each method."}, {"member": "AlSb (F-43m)", "note": "It is (0/−2) in HSE06 and DD-RSH-CAM. None is counted, though there may be one, in r²SCAN+rVV10.", "HSE06": 1.75, "DD-RSH-CAM": 1.76}]}, {"quantity": "formation energy from the elements at 0 K, with the Fermi level in mid-gap, in eV", "methods_and_checks": ["The guest comes from its element at 0 K, and any atom that it replaces returns to its own, so no compound limits their chemical potentials. The Fermi level is in the middle of HSE06's gap, and each method has its own lowest charge there. The elements have r²SCAN's structures and magnetic orders in each method, but for weak moments and moves worth under 0.05 eV, and any change that r²SCAN found in a larger supercell is added in each. Unless it's noted otherwise, the r²SCAN and rev-vdW-DF2 values are VASP's, shifted by our DFT code's difference from it on single points in r²SCAN. The HSE06 value comes from the same code and supercells as its levels, with no dispersion forces. The rev-vdW-DF2 value comes from single points in VASP on r²SCAN's structures and spins, at each charge within 0.5 eV of the lowest in r²SCAN. HSE06's and rev-vdW-DF2's formation energies haven't been checked against measurements."], "members": [{"member": "InSb (F-43m)", "r²SCAN+rVV10": 0.08, "HSE06": 0.17, "rev-vdW-DF2": 0.05}, {"member": "GaAlSb2 (P-4m2)", "r²SCAN+rVV10": 1.23, "HSE06": 1.32, "rev-vdW-DF2": 1.1}, {"member": "Al2SbAs (P-4m2)", "r²SCAN+rVV10": 1.04, "HSE06": 1.15, "rev-vdW-DF2": 0.93}, {"member": "Al4Sb3As (P-43m)", "r²SCAN+rVV10": 1.23, "HSE06": 1.35, "rev-vdW-DF2": 1.11}, {"member": "Al8SbAs7 (F-43m)", "r²SCAN": 0.9, "HSE06": 0.94, "rev-vdW-DF2": 0.76}, {"member": "AlSb (F-43m)", "r²SCAN+rVV10": 1.68, "HSE06": 1.83, "rev-vdW-DF2": 1.56}], "agreement": {"margin": 0.1, "all methods": {"on_each_member's_sign": {"agree": 5, "disagree": 0, "too_close_to_tell": 1}, "on_each_pair's_order": {"agree": 14, "disagree": 0, "too_close_to_tell": 1}}, "rev-vdW-DF2 against HSE06": {"on_each_member's_sign": {"agree": 5, "disagree": 0, "too_close_to_tell": 1}, "on_each_pair's_order": {"agree": 14, "disagree": 0, "too_close_to_tell": 1}, "mean_difference": -0.208, "mean_absolute_difference_as_percent_of_the_mean_size": 18.5, "mean_absolute_difference_in_changes_between_members_as_percent_of_their_mean_size": 9.6}, "r²SCAN+rVV10 against HSE06": {"on_each_member's_sign": {"agree": 4, "disagree": 0, "too_close_to_tell": 1}, "on_each_pair's_order": {"agree": 9, "disagree": 0, "too_close_to_tell": 1}, "mean_difference": -0.112, "mean_absolute_difference_as_percent_of_the_mean_size": 9.6, "mean_absolute_difference_in_changes_between_members_as_percent_of_their_mean_size": 4.3}}}]}